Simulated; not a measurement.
{"formula": "CsF", "space_group": "Fm-3m", "property": "spin–orbit splittings at the band edges", "method": {"name": "r²SCAN with spin–orbit coupling", "program": "dft", "known_error": "In our tests on 11 semiconductors with no atom heavier than tellurium, r²SCAN's split-off energies were typically 5% under the measured ones (in Carrier and Wei, arXiv:cond-mat/0403409), while its gaps are usually too narrow, and its spin splittings have had only one test against measurement (Sakano et al., arXiv:1205.3005)."}, "notes": ["The bands, and so the gap, were made self-consistent with spin–orbit coupling, with no atom moved.", "The crystal has an inversion, which with time reversal keeps every level twofold, so no band's spins are split.", "The remaining notes are on the crystal's structure and ground state.", "The gap of a halide in r²SCAN is typically 25 to 35% too narrow, by our tests."], "structure": {"cell": {"a": 6.012}, "sites": [["Cs", "4a", 0, 0, 0], ["F", "4b", 0.5, 0.5, 0.5]], "relaxed_in": "r²SCAN", "starting_structure": "a measured one from the Crystallography Open Database"}, "values": {"r²SCAN_gap_without_the_coupling_eV": 6.14, "r²SCAN_gap_with_the_coupling_eV": 6.12, "valence_top_at": "X", "conduction_bottom_at": "Γ", "valence_split_off_energy_eV": 0.19, "valence_spin_splitting_meV": 0, "valence_spin_splitting_coefficient_α_eV_Å": 0, "conduction_spin_splitting_meV": 0, "conduction_spin_splitting_coefficient_α_eV_Å": 0}, "measured": ["The measured band gap is 9.9 eV, at an unstated temperature, taken here to be of the form with space group Fm-3m (quoted by Aguado et al., arXiv:cond-mat/9809176, 1998).", "A measured gap includes the effects of vibrations and of spin–orbit coupling, which usually narrow it, and an optical one is lower again by the exciton's binding. Where the gap is indirect, a value that isn't said to be direct or indirect may be the lowest direct gap.", "Measured: band gap 9.9 eV (rocksalt).", "Measured: band gap 9.8 eV (single crystal, direct).", "Measured: band gap 9.9 eV."], "ground_state": {"method": "r²SCAN", "program": "dft", "energy_above_hull_meV_per_atom": 0, "magnetic_order": "none"}, "notes_on_the_results": {"notes": ["Without the coupling, the valence edge at X has three levels within 191 meV. With it, the second pair of levels there lies 135 meV lower than the first, and the third 298 meV lower. That fits one threefold level which the crystal field has split, with a split-off energy of 188 meV, though the levels' orbitals weren't examined.", "Without the coupling, the conduction edge isn't a threefold level that lies clear of the other bands, so it gets no split-off energy."]}, "run_times": {"this_property": ["r²SCAN+SOC single point with band energies (2 atoms, 6×6×6 k-mesh, with a search for the band edges over many further k-points): 4 s on 4 vCPUs (AMD EPYC)."]}}